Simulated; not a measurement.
{"formula": "CaPt2Cu3", "space_group": "P6/mmm", "property": "electric field gradients and quadrupole couplings", "method": {"name": "r²SCAN", "program": "dft", "known_error": "These runs use's own PAW data, which differ from the ground state's."}, "notes": ["The gradients are for atoms at rest. Vzz is the tensor's principal value of largest size. A coupling is the size of eQVzz/h, for the isotope's tabulated quadrupole moment Q (Stone, IAEA, INDC(NDS)-0833, 2021).", "Spin–orbit coupling is left out, which can move the gradients at and beside Pt. In our tests it moved some heavy elements' by next to nothing, and Bi's in Bi₂Se₃ by over half.", "We haven't compared a gradient at Pt with measurement, so the known error doesn't cover it."], "caution": "Some of these results are doubtful; see the notes after them.", "structure": {"cell": {"a": 5.143, "c": 4.202}, "sites": [["Ca", "1a", 0, 0, 0], ["Pt", "2c", "1/3", "2/3", 0], ["Cu", "3g", 0.5, 0, 0.5]], "relaxed_in": "r²SCAN", "starting_structure": "a calculated one from the Open Quantum Materials Database"}, "values": {"sites": {"Ca": {"Vzz_1e21_V_per_m2": 5.37, "asymmetry": 0.0, "isotope": "43Ca", "quadrupole_coupling_size_MHz": 5.3, "highest_NQR_line_MHz": 1.14}, "Pt": {"Vzz_1e21_V_per_m2": -9.27, "asymmetry": 0.0, "Vzz_axis": "along c"}, "Cu": {"Vzz_1e21_V_per_m2": 4.94, "asymmetry": 0.1, "isotope": "63Cu", "quadrupole_coupling_size_MHz": 26.3, "highest_NQR_line_MHz": 13.2}}}, "ground_state": {"method": "r²SCAN", "program": "dft", "energy_above_hull_meV_per_atom": 75, "magnetic_order": "none"}, "notes_on_the_results": {"notes": ["By Löwdin's projections in the DFT code, Pt's d orbitals hold 9.25 electrons, and dxy + dx²−y² − (dxz + dyz)/2 − dz² is +0.10, with z along the axis of Vzz. These counts move charge from anions to cations, so they compare only between sites with like neighbours, and to about 0.03 electron. A positive imbalance makes Vzz more positive, but uneven p orbitals, which aren't counted, often outweigh it.", "The gradient at Pt is what is left of large parts that cancel.", "At Ca and Cu, a coarser mesh of k-points may change the gradient by up to a quarter, or by 0.04 × 10²¹ V/m² where it is small."]}, "run_times": {"this_property": ["r²SCAN single point with electric field gradients (6 atoms, 5,120 k-points): 68 s on 4 vCPUs (Intel Xeon).", "r²SCAN single point with electric field gradients on a coarser k-mesh as a check (6 atoms, 2,205 k-points): 36 s on 4 vCPUs (Intel Xeon).", "r²SCAN single point (6 atoms, 1,200 k-points): 15 s on 4 vCPUs (AMD EPYC).", "Together these used 7.9 vCPU-minutes."]}}